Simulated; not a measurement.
{"formula": "ScCo3GeC", "space_group": "P6/mmm", "property": "electric field gradients and quadrupole couplings", "method": {"name": "r²SCAN", "program": "dft", "known_error": "In our tests on 74 crystals, 83 quadrupole couplings of various elements lay typically 10% from the measured ones, and within 25% four times in five, though small ones can be far off."}, "notes": ["The gradients are for atoms at rest. Vzz is the tensor's principal value of largest size. A coupling is the size of eQVzz/h, for the isotope's tabulated quadrupole moment Q (Stone, IAEA, INDC(NDS)-0833, 2021). A site's number counts its element's sites in the structure's order.", "The remaining notes are on the crystal's structure and ground state.", "r²SCAN puts the magnetic metals Cr, Fe and Co too low in energy beside many of their compounds, so one that has been made can seem unstable, most of all where that element is among its competing phases."], "caution": "Some of these results are doubtful; see the notes after them.", "values": {"sites": {"Sc1": {"Vzz_1e21_V_per_m2": -0.12, "asymmetry": 0.0, "Vzz_axis": "along c (towards a neighbouring Sc)", "isotope": "45Sc", "quadrupole_coupling_size_MHz": 0.651, "highest_NQR_line_MHz": 0.139}, "Sc2": {"Vzz_1e21_V_per_m2": 0.38, "asymmetry": 0.0, "Vzz_axis": "along c", "isotope": "45Sc", "quadrupole_coupling_size_MHz": 2.01, "highest_NQR_line_MHz": 0.431}, "Co": {"Vzz_1e21_V_per_m2": 1.51, "asymmetry": 0.46, "isotope": "59Co", "quadrupole_coupling_size_MHz": 15.3, "highest_NQR_line_MHz": 3.21}, "Ge": {"Vzz_1e21_V_per_m2": -13.4, "asymmetry": 0.0, "isotope": "73Ge", "quadrupole_coupling_size_MHz": 63.5, "highest_NQR_line_MHz": 10.6}, "C": {"Vzz_1e21_V_per_m2": -0.12, "asymmetry": 0.0}}}, "structure": {"cell": {"a": 4.995, "c": 6.374}, "sites": [["Sc", "1a", 0, 0, 0], ["Sc", "1b", 0, 0, 0.5], ["Co", "6i", 0.5, 0, 0.3001], ["Ge", "2c", "1/3", "2/3", 0], ["C", "2d", "1/3", "2/3", 0.5]], "relaxed_in": "r²SCAN", "starting_structure": "a calculated one, made by putting other elements into a structure from the Materials Project or the Crystallography Open Database and relaxing it with the learned potential PET-OMat"}, "ground_state": {"method": "r²SCAN", "program": "dft", "energy_above_hull_meV_per_atom": 51, "magnetic_order": "none"}, "notes_on_the_results": {"notes": ["At Sc1, a coarser mesh of k-points changes the gradient by 5%.", "At Co, Ge and C, a coarser mesh of k-points may change the gradient by up to a quarter, or by 0.04 × 10²¹ V/m² where it is small."]}, "run_times": {"this_property": ["r²SCAN single point with electric field gradients (12 atoms, 1,690 k-points): 9 s on 16 vCPUs (AMD EPYC).", "r²SCAN single point with electric field gradients (12 atoms, 800 k-points): 20 s on 4 vCPUs (AMD EPYC).", "Together these used 3.7 vCPU-minutes."]}}